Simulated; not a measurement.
{"what": "Modifying a surface, as before an etch: added F, on bare TiN(100)", "coverage": "2 F atoms in the cell, which is 2.8 per nm², or 1/4 for each (1×1) cell of the unreconstructed face", "series": "The coverage changes, through 1, 2, 4, 6, 8, 12 and 16 in the cell.", "method": "Plane-wave PAW DFT in our DFT code, with a smooth cutoff centred on 570 eV, a shifted 4×4 mesh, a dipole correction, and Gaussian smearing of 0.2 eV, extrapolated to zero. Slabs and gases were relaxed in r²SCAN+rVV10. RPBE and rev-vdW-DF2 are single points on the r²SCAN+rVV10 structures and lattice, and of those only rev-vdW-DF2 has dispersion. The cell keeps the untreated lattice, so a modified layer can be strained. Energies have no zero-point, thermal or spin–orbit terms, and none is a barrier. Each slab's energy had a search for lower electronic states, spin-polarised ones included. Each gas is the lowest of a few shapes, in each functional's own lowest spin, which needn't be the measured ground state.", "starting_surface": "Ti₃₂N₃₂, over 71.4 Å². The slab was cut from the bulk crystal, with 4 atomic layers. The lowest 2 are held at the bulk's places.", "search": "Basin hopping with short anneals, on the learned potentials PET-MAD-XS and PET-MAD-S (1.6), which have no spin, tried 6,177 structures, with the added atoms on the surface, in its bonds and beneath it. The lowest structures with other added elements were also tried here, first on a learned potential. The surface's own atoms could move, but none was added or lost. A structure didn't count if a molecule had come off, if two like added atoms had bonded, if one lay among the held atoms, or if it stood over 6 Å above the starting top. DFT calculated 3 of them and relaxed 3, with PET-MAD-S choosing the optimiser's steps. DFT ranked them without spin, apart from the few that had a search for lower states. The lowest in this cell needn't be the real surface's form, nor one that it can reach.", "known_errors": "This surface's values haven't been checked against measurements. On elemental metals, r²SCAN+rVV10 overbound 14 measured adatoms by a mean 12% of their bonds (0.41 eV), and RPBE erred by 5%. Against nine measured enthalpies of reactions among main-group gases, the bare electronic energies were off by a mean 2% (0.16 eV) in r²SCAN+rVV10, 8% in RPBE, 5% in rev-vdW-DF2 and 2% in HSE06. Against four of tungsten's fluorides, which also lack spin–orbit coupling, r²SCAN+rVV10 overbound by a mean 7% (0.9 eV). Removal energies haven't been checked against measurements, and aren't etch rates. They can jump by several eV between coverages, with how well the hole heals. Of about 1,600 whose remaining atoms another calculation also reached, a fifth were over 10% lower with the rest in its lowest known form. RPBE's removal energies can be far below the others'. In one test each on Si, TiN and HfO₂, relaxing the slabs in RPBE at its own volume raised them by 1, 5 and 19% (up to 0.65 eV), which closed under a fifth of that difference. A second search, twice as hard and from another seed, ended over 0.05 eV a cell above or below the first in 3 of 78 plain overlayers, and in 33 of 76 rebuilt layers. Those 33 differed by a median 3% of the mean reaction energy (0.04 eV), and four by over 10%. On the same structures and one k-point, VASP differed from our DFT code by a mean 0.7% in both 173 reaction energies (0.01 eV) and 100 removal energies (0.03 eV). We relaxed six structures on this face again in r²SCAN+rVV10, on a slab with two more free layers. That raised their mean reaction energies by 1 to 5% (0.05 to 0.13 eV), and moved their changes of the work function by at most 4%.", "lowest_structure_in_r²SCAN+rVV10": "The added atoms lie on the surface, and break none of its back bonds.", "reaction_energies_eV (negative is downhill)": [{"reaction": "1/2 F₂(g) → F(surface)", "mean_from_the_starting_surface": {"r²SCAN+rVV10": -4.62, "RPBE": -4.09, "rev-vdW-DF2": -4.28}, "methods_on_its_sign": "they agree", "mean_from_1_to_2_in_the_cell": {"r²SCAN+rVV10": -4.57, "RPBE": -4.03, "rev-vdW-DF2": -4.24}}, {"reaction": "F(g) → F(surface)", "mean_from_the_starting_surface": {"r²SCAN+rVV10": -5.48, "RPBE": -5.06, "rev-vdW-DF2": -5.46}, "methods_on_its_sign": "they agree"}, {"reaction": "HF(g) → F(surface) + 1/2 H₂(g)", "mean_from_the_starting_surface": {"r²SCAN+rVV10": -1.8, "RPBE": -1.39, "rev-vdW-DF2": -1.57}, "methods_on_its_sign": "they agree"}], "taking_off_an_atom": {"about": "The energy to take one atom of the surface into the gas, alone or with ligands from within 5 Å. PET-MAD-S ranked up to 12 unlike atoms that have enough within that reach, mostly with only their own and the nearest others, and DFT relaxed what the easiest of those left behind. That had no further search, so each value is an upper bound on its reaction's energy in this cell. A lone atom was taken from a modified site. Bonds and moves are net changes, since a like atom can drop into the hole. Only these products were tried.", "from_this_surface": [{"leaves_as": "TiF(g)", "its_unpaired_electrons_in_r²SCAN+rVV10": 3, "energy_eV": {"r²SCAN+rVV10": 7.67, "RPBE": 6.73, "rev-vdW-DF2": 7.94}, "methods_on_the_sign": "they agree", "bonds_cut": {"Ti–N": 5}, "its_ligands": "It had 1 of its 1 ligand already.", "atoms_tried": 2, "largest_move_of_the_rest_Å": 0.12}], "from_the_starting_surface": [{"leaves_as": "Ti(g)", "its_unpaired_electrons_in_r²SCAN+rVV10": 4, "energy_eV": {"r²SCAN+rVV10": 8.52, "RPBE": 8.07, "rev-vdW-DF2": 9.17}, "methods_on_the_sign": "they agree", "bonds_cut": {"Ti–N": 5}, "atoms_tried": 1, "largest_move_of_the_rest_Å": 0.13}]}, "the_modified_layer": {"about": "All in r²SCAN+rVV10, as means over each group. For the surface's own atoms, two numbers are the values before and after the modification. Bonds are judged by distance. A back bond joins two of the starting surface's atoms, other than H and terminal groups, and counts as broken once it's 25% longer or another atom has gone into it. ICOHP (more negative for a stronger covalent bond, and not a bond energy) and the bond order ICOBI come from our DFT code's own, still provisional projection, and compare only between bonds of the same elements. Bader's charges are left out where their basins are in doubt. Löwdin's depend on the projection, and show only trends.", "added_atoms": [{"atoms": "2 F, bonded to 1 Ti", "height_over_those_Å": 1.79, "Bader_charge_e": -0.67, "Löwdin_charge_e": -0.44, "F–Ti": {"length_Å": 1.794, "ICOHP_eV": -5.97, "ICOBI": 0.84}}], "lowest_and_highest_added_atom_over_the_starting_top_Å": [1.97, 1.97], "mean_distance_to_the_nearest_like_added_atom_Å": {"F": 4.22}, "the_surface's_atoms": [{"atoms": "2 Ti, bonded to 1 F of the added atoms", "rise_Å": 0.33, "Bader_charge_e": [1.84, 2.09], "change_of_Löwdin_charge_e": 0.22, "back_bonds_an_atom": {"before": 5.0, "kept": 5.0}, "kept_back_bonds": {"to": "N", "length_Å": [2.092, 2.161], "ICOHP_eV": [-3.52, -2.97], "ICOBI": [0.579, 0.474]}}], "broken_back_bonds_in_the_cell": 0}, "levels_eV": {"work_function_before_and_after": {"r²SCAN+rVV10": [2.8, 4.46], "RPBE": [2.63, 4.26], "rev-vdW-DF2": [3.19, 4.72]}, "its_change": {"r²SCAN+rVV10": 1.66, "RPBE": 1.63, "rev-vdW-DF2": 1.53}}, "other_structures": {"others_that_r²SCAN+rVV10_relaxed_to_within_0.01_to_0.2_eV_a_cell": 2}, "structure": {"about": "Relaxed in r²SCAN+rVV10, in Cartesian Å, and without its 32 deepest atoms.", "cell": [[8.449, 0.0, 0.0], [0.0, 8.449, 0.0], [0.0, 0.0, 26.0]], "added": ["F 6.34 6.34 10.35", "F 6.34 2.11 10.35"], "others": ["Ti 6.34 6.34 8.56", "Ti 6.34 2.11 8.56", "N 2.11 4.22 8.38", "N 2.11 0.00 8.38", "N 4.22 6.34 8.34", "N 4.22 2.11 8.34", "N 0.01 6.34 8.34", "N 0.01 2.11 8.34", "N 6.34 4.22 8.31", "N 6.34 0.00 8.31", "Ti 0.00 4.22 8.22", "Ti 0.00 0.00 8.22", "Ti 4.22 0.00 8.22", "Ti 4.22 4.22 8.22", "Ti 2.11 2.11 8.22", "Ti 2.11 6.34 8.22", "N 6.34 6.34 6.27", "N 6.34 2.11 6.27", "N 2.11 6.34 6.24", "N 2.11 2.11 6.24", "N 0.00 0.00 6.24", "N 4.22 4.22 6.24", "N 0.00 4.22 6.24", "N 4.22 0.00 6.24", "Ti 2.11 4.22 6.22", "Ti 2.11 0.00 6.22", "Ti 6.34 4.22 6.22", "Ti 6.34 0.00 6.22", "Ti 4.27 6.34 6.21", "Ti 8.40 6.34 6.21", "Ti 8.40 2.11 6.21", "Ti 4.27 2.11 6.21"]}, "run_times": ["r²SCAN+rVV10 relaxation of the starting surface in our DFT code, with other functionals' single points (64 atoms): 906 s on 16 vCPUs (AMD EPYC).", "r²SCAN+rVV10 relaxations of a gas in our DFT code, with other functionals' single points, 6 runs (1 to 2 atoms): 29 to 1,892 s each on 8 vCPUs (AMD EPYC).", "relaxations with the treatment undone, on the learned potential PET-MAD-S (1.6): 21 s on 32 vCPUs (AMD EPYC).", "r²SCAN+rVV10 relaxations of the surfaces that products leave behind, in our DFT code, with other functionals' single points, 3 runs (63 to 64 atoms): 399 to 997 s each on 32 vCPUs (AMD EPYC, AMD EPYC 9755).", "basin hopping on the learned potentials PET-MAD-XS and PET-MAD-S (1.6), 2 runs (66 atoms): 518 to 884 s each on 16 vCPUs (AMD EPYC, Intel Xeon).", "r²SCAN+rVV10 relaxations of a coverage's candidates in our DFT code, with other functionals' single points (66 atoms): 948 s on 32 vCPUs (AMD EPYC).", "relaxations with a learned potential, and not DFT (66 atoms): 1 s on one shared H100."]}